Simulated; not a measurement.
{"material": "amorphous Sc₀.₆Ge₀.₄O₁.₂₄N₀.₃₁ on 4H-SiC", "family": "amorphous insulators on GaN and silicon carbide", "design": {"channel": "4H-SiC", "host": "Sc", "guest": "Ge", "share": 0.4, "nitrogen": 0.2}, "what": "one cell of amorphous Sc₀.₆Ge₀.₄O₁.₂₄N₀.₃₁", "formula": "Sc27Ge18N15O54", "method": "Quenched from the melt with the learned potential PET-MAD, which also gave the vibrations, and relaxed with its cell in r²SCAN (our DFT code). The gap with vibrations is from one snapshot, so its difference from the gap at rest is noisy. A gap is at Γ. It passes over one filled level for every 20 anions, and up to as many empty ones that are spread over fewer than ten atoms. The optical permittivity is from r²SCAN in VASP.", "check_against_measurements": {"summary": "Barriers for holes were compared with 18 photoemission values from three groups, mostly of simple oxides on GaN. A change of insulator within one group's values was 0.63 eV off, against 1.03 eV for predicting no change, but among the metal oxides alone it was hardly better than predicting no change. Barriers for electrons failed the same check (1.6 eV off, no better than no change), and oxynitrides, the interface's own dipole and the other properties are unchecked.", "properties": {"barrier for holes": {"bar": "missed, with an error in a change of 0.63 eV, where 0.5 was allowed and predicting no change gives 1.03", "least_change_taken_as_resolved": "0.65 eV"}}, "failed": {"barrier for electrons": "an error in a change of 1.63 eV, against a bar of 0.50 and 1.60 for predicting no change"}}, "known_limit": "Against 12 measured cases on GaN and SiC, ten of this method's conduction edges were within about 0.8 eV, as often high as low. MgO's was about 3 eV too low, and that of an oxide of Al and Ti 1.5 eV too high. So a change in the barrier for electrons between insulators was no better than predicting none.", "caveats": ["By our own rule, a cell is partly crystallised if its cations' strongest Bragg peak is over half a perfect crystal's. Glassy ones have 0.15 to 0.4 of it, and some lie between.", "The hybrid's gaps of these glasses can miss those of real films by about 2 eV either way. Silica's is 9.9 eV against a measured 8.9 (Afanas'ev and Stesmans, 2000), and MgO's barriers on GaN are 2.3 eV for holes and 0.1 for electrons, against a measured 1.2 and 2.8 (Supardan and colleagues, 2019)."], "quench_ps": 14.4, "partly_crystallised": false, "density_g_cm3": 3.623, "optical_permittivity_zz": 3.729, "gap_ev": {"r2scan": 3.045, "hse06": 4.014, "dielectric_dependent_pbe0": 4.917, "dielectric_dependent_pbe0_with_vibrations": 4.922}, "cations": {"Ge": {"anions_around": 4.056, "median_bond_angstrom": 1.806}, "Sc": {"anions_around": 5.815, "median_bond_angstrom": 2.137}}, "largest_force_left_ev_angstrom": 0.046, "structure_from_learned_potential": {"lattice_angstrom": [[11.817, 0.0, 0.0], [0.0, 11.817, 0.0], [0.0, 0.0, 11.817]], "sites_fractional": [["O", 0.541, 0.8483, 0.8629], ["O", 0.9362, 0.3072, 0.5596], ["O", 0.4248, 0.4041, 0.509], ["O", 0.8985, 0.8259, 0.4402], ["Sc", 0.4496, 0.978, 0.273], ["Sc", 0.8773, 0.8431, 0.6188], ["Ge", 0.0766, 0.5276, 0.488], ["Sc", 0.6803, 0.7851, 0.4379], ["O", 0.453, 0.0698, 0.9206], ["O", 0.7258, 0.3768, 0.465], ["N", 0.828, 0.0703, 0.3568], ["Sc", 0.5308, 0.0404, 0.5501], ["Sc", 0.0467, 0.6175, 0.814], ["N", 0.9822, 0.1227, 0.1452], ["O", 0.5087, 0.5347, 0.2347], ["Sc", 0.875, 0.0591, 0.7838], ["Ge", 0.3308, 0.4826, 0.426], ["O", 0.3985, 0.9473, 0.1021], ["O", 0.1333, 0.7647, 0.8191], ["Ge", 0.1413, 0.7275, 0.5551], ["O", 0.0562, 0.1097, 0.3911], ["Ge", 0.8701, 0.375, 0.4413], ["O", 0.199, 0.4372, 0.4928], ["Ge", 0.4446, 0.3005, 0.998], ["O", 0.6796, 0.7036, 0.7919], ["O", 0.155, 0.2641, 0.1889], ["Ge", 0.3625, 0.0787, 0.0434], ["Sc", 0.0385, 0.1751, 0.6133], ["O", 0.7972, 0.3513, 0.8862], ["O", 0.5761, 0.1013, 0.2753], ["O", 0.9527, 0.2044, 0.7519], ["N", 0.3199, 0.6423, 0.1831], ["O", 0.7602, 0.488, 0.7053], ["Ge", 0.3781, 0.5013, 0.1683], ["O", 0.4575, 0.1932, 0.5971], ["N", 0.1243, 0.2928, 0.9429], ["N", 0.2966, 0.9041, 0.8219], ["O", 0.031, 0.7251, 0.2156], ["O", 0.3802, 0.4309, 0.0409], ["Sc", 0.6448, 0.4235, 0.8427], ["Sc", 0.2921, 0.721, 0.8029], ["Sc", 0.5897, 0.3155, 0.5412], ["O", 0.3889, 0.7012, 0.9339], ["Sc", 0.9234, 0.6819, 0.3496], ["O", 0.3744, 0.814, 0.2958], ["O", 0.5927, 0.3344, 0.7033], ["O", 0.7679, 0.7093, 0.2938], ["O", 0.6326, 0.8985, 0.3122], ["Sc", 0.3158, 0.2791, 0.5773], ["O", 0.0602, 0.9947, 0.7942], ["Sc", 0.4115, 0.7861, 0.4805], ["Ge", 0.8955, 0.0104, 0.0749], ["Sc", 0.5748, 0.6952, 0.946], ["O", 0.3085, 0.0687, 0.2682], ["N", 0.1079, 0.6651, 0.4196], ["O", 0.0932, 0.6021, 0.628], ["O", 0.277, 0.2179, 0.4323], ["Sc", 0.3003, 0.2394, 0.2583], ["Ge", 0.1296, 0.3922, 0.8191], ["O", 0.9801, 0.6664, 0.9716], ["Sc", 0.5441, 0.1842, 0.7786], ["Sc", 0.8708, 0.3491, 0.733], ["O", 0.6692, 0.1541, 0.5323], ["Ge", 0.4401, 0.9529, 0.8263], ["O", 0.1641, 0.8891, 0.3891], ["N", 0.9378, 0.5126, 0.4313], ["O", 0.1949, 0.5271, 0.8335], ["Sc", 0.3523, 0.7805, 0.072], ["O", 0.1738, 0.0597, 0.5828], ["N", 0.9658, 0.8875, 0.0098], ["N", 0.2096, 0.0905, 0.9846], ["Sc", 0.6311, 0.8622, 0.7131], ["Ge", 0.4654, 0.6813, 0.2573], ["O", 0.2723, 0.7744, 0.6123], ["O", 0.9005, 0.6924, 0.7497], ["Ge", 0.1047, 0.1991, 0.0691], ["O", 0.5409, 0.8078, 0.5778], ["N", 0.9151, 0.0333, 0.5901], ["O", 0.054, 0.8425, 0.597], ["O", 0.3366, 0.628, 0.4269], ["Sc", 0.2461, 0.0473, 0.422], ["Ge", 0.0336, 0.7633, 0.0728], ["Sc", 0.7385, 0.2108, 0.946], ["Ge", 0.9506, 0.1585, 0.2965], ["Ge", 0.2262, 0.2056, 0.8648], ["Ge", 0.7045, 0.0289, 0.2683], ["O", 0.3218, 0.4187, 0.2878], ["O", 0.5313, 0.7488, 0.1323], ["N", 0.5244, 0.0095, 0.713], ["Sc", 0.8461, 0.7806, 0.9012], ["Ge", 0.7701, 0.6311, 0.7002], ["O", 0.9121, 0.2995, 0.317], ["N", 0.5806, 0.2829, 0.9367], ["Sc", 0.2027, 0.7449, 0.2933], ["N", 0.7645, 0.9695, 0.1409], ["N", 0.399, 0.2086, 0.1106], ["O", 0.4053, 0.9692, 0.454], ["O", 0.7095, 0.9369, 0.5437], ["O", 0.715, 0.1416, 0.7963], ["Ge", 0.7882, 0.0659, 0.5096], ["Sc", 0.1386, 0.9251, 0.9247], ["O", 0.1791, 0.809, 0.0639], ["O", 0.3665, 0.2642, 0.8661], ["O", 0.5404, 0.7064, 0.3846], ["Sc", 0.6986, 0.7993, 0.1693], ["O", 0.7333, 0.7452, 0.0136], ["O", 0.5737, 0.5389, 0.9254], ["Sc", 0.1753, 0.933, 0.6894], ["Sc", 0.0143, 0.9499, 0.4469], ["O", 0.9966, 0.4488, 0.7799], ["O", 0.8044, 0.8959, 0.7694], ["O", 0.764, 0.7095, 0.5752], ["O", 0.8636, 0.0885, 0.9524], ["N", 0.1868, 0.2737, 0.7218]]}, "structure_after_r2scan": {"lattice_angstrom": [[11.601, 0.244, 0.083], [0.244, 12.097, -0.178], [0.083, -0.178, 11.749]], "sites_fractional": [["O", 0.5021, 0.8289, 0.8142], ["O", 0.9374, 0.3094, 0.5565], ["O", 0.4288, 0.3986, 0.5115], ["O", 0.8931, 0.8236, 0.4368], ["Sc", 0.4454, 0.9688, 0.2805], ["Sc", 0.8843, 0.8372, 0.6187], ["Ge", 0.0815, 0.5303, 0.4871], ["Sc", 0.6832, 0.7852, 0.4337], ["O", 0.4678, 0.0553, 0.9289], ["O", 0.7249, 0.3862, 0.4668], ["N", 0.8303, 0.0642, 0.3628], ["Sc", 0.5275, 0.0557, 0.5351], ["Sc", 0.0693, 0.617, 0.813], ["N", 0.9821, 0.116, 0.1526], ["O", 0.5202, 0.5245, 0.2144], ["Sc", 0.8766, 0.0588, 0.7843], ["Ge", 0.3388, 0.4823, 0.4301], ["O", 0.4021, 0.9436, 0.1066], ["O", 0.155, 0.7642, 0.8194], ["Ge", 0.1543, 0.7235, 0.5531], ["O", 0.0517, 0.1107, 0.4017], ["Ge", 0.8721, 0.38, 0.4414], ["O", 0.2039, 0.4361, 0.4908], ["Ge", 0.4386, 0.2899, 0.0017], ["O", 0.6889, 0.7156, 0.7908], ["O", 0.1518, 0.2593, 0.1966], ["Ge", 0.3668, 0.072, 0.0472], ["Sc", 0.0362, 0.1741, 0.6072], ["O", 0.7928, 0.3557, 0.8837], ["O", 0.568, 0.0929, 0.3305], ["O", 0.9433, 0.2037, 0.7458], ["N", 0.3255, 0.6372, 0.1909], ["O", 0.7568, 0.4964, 0.706], ["Ge", 0.3793, 0.4953, 0.1671], ["O", 0.4577, 0.2012, 0.601], ["N", 0.1096, 0.2801, 0.9476], ["N", 0.2893, 0.9302, 0.8156], ["O", 0.027, 0.7228, 0.2133], ["O", 0.3648, 0.4175, 0.044], ["Sc", 0.6381, 0.429, 0.8459], ["Sc", 0.3256, 0.7581, 0.7972], ["Sc", 0.593, 0.3193, 0.5421], ["O", 0.3846, 0.7134, 0.9434], ["Sc", 0.9243, 0.6774, 0.3477], ["O", 0.37, 0.8123, 0.292], ["O", 0.5993, 0.3374, 0.7052], ["O", 0.7724, 0.7099, 0.2844], ["O", 0.6299, 0.8948, 0.3078], ["Sc", 0.3109, 0.2854, 0.5813], ["O", 0.0487, 0.9863, 0.8027], ["Sc", 0.4138, 0.7829, 0.4717], ["Ge", 0.8884, 0.0145, 0.0782], ["Sc", 0.5722, 0.7089, 0.9362], ["O", 0.3067, 0.0701, 0.2699], ["N", 0.1137, 0.6627, 0.4174], ["O", 0.1109, 0.6038, 0.6273], ["O", 0.2726, 0.2136, 0.4402], ["Sc", 0.3007, 0.2376, 0.2656], ["Ge", 0.116, 0.3801, 0.8279], ["O", 0.9865, 0.6746, 0.9656], ["Sc", 0.5494, 0.1896, 0.7721], ["Sc", 0.8667, 0.354, 0.7283], ["O", 0.6742, 0.1613, 0.5447], ["Ge", 0.4366, 0.9681, 0.8114], ["O", 0.1572, 0.8921, 0.3798], ["N", 0.9412, 0.5126, 0.4319], ["O", 0.1891, 0.5021, 0.8503], ["Sc", 0.3519, 0.7825, 0.088], ["O", 0.1695, 0.0552, 0.5853], ["N", 0.9598, 0.8894, 0.0127], ["N", 0.2104, 0.087, 0.9907], ["Sc", 0.6304, 0.8635, 0.6961], ["Ge", 0.4777, 0.6681, 0.2464], ["O", 0.2799, 0.7833, 0.6071], ["O", 0.9119, 0.6914, 0.7439], ["Ge", 0.1014, 0.1929, 0.0765], ["O", 0.5485, 0.7993, 0.5638], ["N", 0.9163, 0.0259, 0.5931], ["O", 0.0575, 0.8372, 0.5906], ["O", 0.3477, 0.6221, 0.4481], ["Sc", 0.2375, 0.048, 0.4224], ["Ge", 0.0305, 0.768, 0.0727], ["Sc", 0.7399, 0.22, 0.9456], ["Ge", 0.947, 0.1562, 0.3027], ["Ge", 0.2198, 0.1954, 0.867], ["Ge", 0.6998, 0.0271, 0.2815], ["O", 0.3324, 0.4164, 0.2905], ["O", 0.5369, 0.744, 0.129], ["N", 0.5291, 0.0162, 0.7035], ["Sc", 0.8481, 0.7859, 0.8924], ["Ge", 0.7782, 0.6339, 0.6983], ["O", 0.9048, 0.296, 0.3165], ["N", 0.5767, 0.2901, 0.9366], ["Sc", 0.1945, 0.7496, 0.2873], ["N", 0.7526, 0.9796, 0.1432], ["N", 0.4051, 0.1992, 0.1158], ["O", 0.4002, 0.9666, 0.4557], ["O", 0.7009, 0.9426, 0.5356], ["O", 0.715, 0.143, 0.7998], ["Ge", 0.7874, 0.0637, 0.5176], ["Sc", 0.1387, 0.9248, 0.9283], ["O", 0.1764, 0.8151, 0.0772], ["O", 0.3639, 0.2446, 0.8705], ["O", 0.5471, 0.7006, 0.3728], ["Sc", 0.7008, 0.8036, 0.1648], ["O", 0.7287, 0.7642, 0.0037], ["O", 0.5705, 0.5571, 0.9186], ["Sc", 0.1664, 0.9334, 0.6869], ["Sc", 0.004, 0.9481, 0.4408], ["O", 0.9921, 0.4504, 0.7748], ["O", 0.804, 0.8993, 0.7647], ["O", 0.77, 0.7119, 0.5737], ["O", 0.8631, 0.0937, 0.9575], ["N", 0.181, 0.2639, 0.7256]]}, "run_times": ["r²SCAN and HSE06 on the channel's crystal in our DFT code (8 atoms): 8 s on 16 vCPUs (Intel Xeon).", "melt, quench and vibrations of the glass with PET-MAD, 6 runs (114 atoms): 2,421 to 2,830 s each on 4 vCPUs (AMD EPYC).", "r²SCAN relaxation of the glass in our DFT code, 6 runs (114 atoms): 245 to 804 s each on 16 vCPUs (AMD EPYC, Intel Xeon).", "levels of the glass in our DFT code, once with HSE06 and twice with dielectric-dependent PBE0, 6 runs (114 atoms): 308 to 1,534 s each on 16 vCPUs (AMD EPYC, Intel Xeon).", "melt and quench of the insulator on the channel with PET-MAD, 10 runs (286 atoms): 560 to 1,545 s each on 16 vCPUs (AMD EPYC, Intel Xeon).", "r²SCAN relaxation of the stack in our DFT code, 10 runs (382 atoms): 212 to 466 s each on 16 vCPUs (AMD EPYC, Intel Xeon)."]}